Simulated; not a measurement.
{"property": "capture of carriers at a defect's level", "host": "zinc-blende GaAs", "formula": "GaAs", "space_group": "F-43m", "defect": "Se on a site of As next to Si on a site of Ga", "symbol": "Se_As–Si_Ga", "level": "(+1/0)", "method": "Every value is calculated by DFT, and not measured, in our plane-wave PAW DFT code. Each is under its method's name: the screened hybrid HSE06; DD-r²SCAN, which is r²SCAN with a share of 1/ε∞ = 0.086 of unscreened exact exchange; the middle-range hybrid HISS; or plain r²SCAN, whose gap is too narrow. The cell has 216 sites, on r²SCAN's lattice, with one mean-value k-point and smooth cutoffs centred on 300 eV (HSE06 and HISS) and 450 eV (DD-r²SCAN and r²SCAN). The defect's runs and the band edges take large frozen cores for As. Each charge's start came from a search of many sites, shapes and spins in r²SCAN and HSE06, on an earlier build. HSE06 relaxed those starts. To find two states that a downhill path joins, one charge's structure is then given the other charge and relaxed. Each method relaxed both states at those spins, and followed each along the line through the minima, with closed shells kept unpolarised. Lower electronic states were searched for at both minima's structures, and not at the other points. The points take a looser SCF tolerance than the default, which moved a test's energy by under 0.2 meV. Where the carrier leaves its orbital on the defect, the difference of the two curves is extended as a straight line. Levels have Kumagai and Oba's correction (Phys. Rev. B 89, 195205), and count from that method's own band edges. The ions beyond the cell are added, as a second vibration that a point charge displaces, to the relaxation energies, Huang–Rhys factors, light, barriers and cross-sections. Cross-sections follow Alkauskas, Yan and Van de Walle (Phys. Rev. B 90, 075202), on each method's anharmonic curves. All take HSE06's electron–phonon coupling with the bands within 26 meV of the edge, uncorrected for the cell's charge, and a point charge's Sommerfeld factor at HSE06's harmonic mean mass. That analysis is by our own code. There is no spin–orbit coupling, dispersion term, vibrational entropy or narrowing of the gap by vibrations.", "lab_check": {"result": "This kind missed most of the marks that were set before it was compared with measurements. Only its levels passed. The figures are HSE06's, mostly for Si, Ge and GaN, and no gate oxide or silicon nitride was checked.", "levels": "Passed in HSE06 and DD-r²SCAN, and missed in the other two. 55 of 57 were found, and missed by 0.13 eV on average (10% of the gap), and by up to 0.67. DD-r²SCAN's missed by 0.13, HISS's by 0.18 and r²SCAN's by 0.28. Differences within a host missed by 0.14 eV, which is 90% of their mean size, though those over 0.2 eV had the right sign in 93% of pairs. The only three in oxides (Ga₂O₃ and ZnO) were all about 0.4 eV too shallow (34 to 71% of their depth). HSE06's gaps of GaN and AlN are 8% too narrow, and the other hybrids' 5 to 16% too wide. Oxides' gaps may be further off.", "relaxation_energies": "Missed. 20 were too large by 0.17 eV on average (53% of the measured mean), as an offset and not a factor, and the other hybrids' were larger still. In GaN about 0.07 eV of that comes from how the measured ones are defined. Changes within a host were good to 28%, and those over 0.1 eV had the right sign in 96% of pairs. Ten phonon energies were 37% too low, largely as they leave out the ions beyond the cell.", "light": "Missed. All 16 energies were too low, by 0.45 eV on average (17%; DD-r²SCAN's missed by 12% and HISS's by 11%) and by up to 1.3 in ZnO, though changes over 0.2 eV within a host all had the right sign. Ten widths in GaN were within 11% on average, but their order was unreliable.", "cross_sections": "Missed badly. 30 of 44 got a value. The 16 that release under three times their relaxation energy were off by a median factor of 10, and by up to 10⁵. The other 14 were off by a median factor of about 6,000, and by up to 10¹⁰ or more, nearly all too low, as were all 7 at attractive centres.", "barriers": "Missed. The cross-sections' own had a value for only 11, which missed by 0.02 eV on average, or as much as their size. Of the 16 classical barriers on the curves, 8 were under 0.1 eV, and the rest were 0.12 to 2.3 eV. So a high barrier or a small cross-section here doesn't show that the real capture is slow."}, "known_error": "A random sample, of 69 levels of 25 defects, was repeated in HSE06 in a cell about twice as large, at one k-point. In gaps over 2 eV the levels moved by 0.3% of the gap on average, the relaxation energies by 1.5% of their mean and the barriers by 5% of theirs. In narrower gaps those were 1.3%, 7% and 27%, the last mostly in a few cases. Cross-sections typically moved under twofold, but at worst by over 10⁵ (in Ge). By the later, fuller set of those repeats, about one in nine distances between the minima, and one in seven Huang–Rhys factors, moved by 10% or more. Searching 26 crossings in all coordinates changed their barriers by about 20% of their mean, and lowered 5 by over 0.1 eV. In a small cell, VASP's HSE06 repeated 172 sums of the two relaxation energies to 0.3% of their mean in the wider gaps, and to 0.5% in the narrower. In one more it ended in another electronic state, and was 55% higher. A barrier that rests on an extended curve is rough. Searching 61 defects again, with three times the random moves, found a lower state at 7 of their 183 stable charges (4%).", "definitions": "Q is the mass-weighted distance along the straight line from the higher charge's minimum (x = 0) to the lower's (x = 1). A charge's relaxation energy is its energy at the other's structure above its own minimum. Its phonon energy is from the cell's curvature along Q about that minimum, and its Huang–Rhys factor counts the phonons in its relaxation. A barrier on the curves is the least classical energy at which the two states meet, with the carrier at its band's edge. Tunnelling or a crossing off the line can make a real activation energy far lower, and a repulsive centre's field adds to it. Marcus's is (released − λ)²/4λ, for the mean relaxation energy λ, where the two are within twofold. A capture is inverted if it releases more than the final charge's relaxation energy. Light's energies are vertical ones, between the level and that band's edge. They're given where they lie in the gap and both charges keep the carrier on the defect, and don't show that it glows. A width is at half height, for a Gaussian. It takes one vibration along the line for all those in the cell, and so is narrower than they would give wherever soft and stiff ones both take part. A cross-section is for direct capture by many phonons alone, into one final structure, and is the coefficient over √(3kT/m), with the density-of-states mass. It leaves out capture through excited or hydrogen-like states, other vibrations, Auger capture and light, so a real one can be far larger. The carrier is taken to be in its band, though many oxides trap holes by themselves. A host's atom between the sites, with an empty site beside it, has sometimes just swung aside by about 1 Å, with its bonds whole. A small v is a vacancy.", "notes_with_values_in_HSE06_unless_they_name_another_method": ["Some of these results are doubtful; see the notes after them."], "band_gap_eV": {"HSE06": 1.35, "DD-r²SCAN": 1.35, "HISS": 1.72, "r²SCAN": 0.96}, "level_above_valence_band_eV": {"HSE06": 0.83, "DD-r²SCAN": 0.91, "HISS": 1.11, "r²SCAN": 0.81}, "distance_between_the_minima_u½Å": {"HSE06": 3.16, "DD-r²SCAN": 3.19, "HISS": 2.96, "r²SCAN": 7.51}, "longest_move_of_an_atom_Å": {"HSE06": 0.55, "DD-r²SCAN": 0.56, "HISS": 0.52, "r²SCAN": 1.22}, "part_of_each_relaxation_energy_from_ions_beyond_the_cell_eV": 0.01, "states": [{"charge": 1, "net_spin_μB": 1, "structure_in_HSE06": "One Si lies 0.85 Å from a 4-fold site of Ga, with 3 As at 2.34 Å. One Se lies on a 4-fold site of As, with 3 Ga at 2.50 Å. Those two atoms are 3.23 Å apart.", "relaxation_energy_eV": {"HSE06": 0.44, "DD-r²SCAN": 0.44, "HISS": 0.48, "r²SCAN": 0.55}, "phonon_energy_meV": {"HSE06": 14, "DD-r²SCAN": 13, "HISS": 18, "r²SCAN": 21}, "Huang_Rhys_factor": {"HSE06": 30.0, "DD-r²SCAN": 34.0, "HISS": 27.0, "r²SCAN": 26.0}}, {"charge": 0, "net_spin_μB": 0, "structure_in_HSE06": "One Si lies between the sites, with 3 As at 2.40 Å and 3 Ga at 3.00 Å. One Se lies on a 4-fold site of As, with 3 Ga at 2.48 Å. A 4-fold site of Ga is empty, 1.40 Å from the Si and 2.39 Å from the Se. Those two atoms are 3.80 Å apart.", "relaxation_energy_eV": {"HSE06": 0.56, "DD-r²SCAN": 0.54, "HISS": 0.56, "r²SCAN": 0.6}, "phonon_energy_meV": {"HSE06": 26, "DD-r²SCAN": 26, "HISS": 28, "r²SCAN": 24}, "Huang_Rhys_factor": {"HSE06": 21.0, "DD-r²SCAN": 20.0, "HISS": 20.0, "r²SCAN": 25.0}}], "electron_capture": {"reaction": "Se_As–Si_Ga(+1) + e⁻ → Se_As–Si_Ga(0)", "centre": "attractive", "energy_released_eV": {"HSE06": 0.52, "DD-r²SCAN": 0.44, "HISS": 0.61, "r²SCAN": 0.15}, "barrier_on_the_curves_eV": {"HSE06": 0.0, "DD-r²SCAN": 0.0, "HISS": "not found, as too few points count", "r²SCAN": 0.2}, "Marcus's_barrier_eV": {"HSE06": 0.0, "DD-r²SCAN": 0.0, "HISS": 0.0, "r²SCAN": 0.08}, "emitted_light_eV": {"HISS": 0.05}, "absorbed_light_that_frees_the_carrier_eV": {"HSE06": 0.96, "DD-r²SCAN": 0.89, "HISS": 1.09, "r²SCAN": 0.7}, "direct_multiphonon_cross_section_at_300_K_cm²": {"HSE06": 3.8e-14, "DD-r²SCAN": 2.5e-14}, "its_range_among_the_hybrids_in_decades": 0.2, "in_HSE06": {"coupling_eV_per_u½Å": 0.025, "coupling_taken_at": "Se_As–Si_Ga(0)", "Sommerfeld_factor_at_300_K": 3.2, "coefficient_at_300_K_cm³_per_s": 1.8e-06, "cross_section_cm²": {"150 K": 1e-13, "450 K": 2.1e-14}, "its_activation_energy_near_300_K_eV": -0.04}}, "hole_capture": {"reaction": "Se_As–Si_Ga(0) + h⁺ → Se_As–Si_Ga(+1)", "centre": "neutral", "energy_released_eV": {"HSE06": 0.83, "DD-r²SCAN": 0.91, "HISS": 1.11, "r²SCAN": 0.81}, "barrier_rests_on_an_extended_curve_in": "r²SCAN", "barrier_on_the_curves_eV": {"HSE06": 0.16, "DD-r²SCAN": 0.22, "HISS": 0.37, "r²SCAN": 0.06}, "Marcus's_barrier_eV": {"HSE06": 0.06, "DD-r²SCAN": 0.09, "HISS": 0.17, "r²SCAN": 0.02}, "emitted_light_eV": {"HSE06": 0.39, "DD-r²SCAN": 0.46, "HISS": 0.63, "r²SCAN": 0.26}, "its_width_at_0_K_eV": {"HSE06": 0.22, "DD-r²SCAN": 0.22, "HISS": 0.24, "r²SCAN": 0.2}, "absorbed_light_that_frees_the_carrier_eV": {"HISS": 1.66}, "direct_multiphonon_cross_section_at_300_K_cm²": {"HSE06": 1.9e-16, "DD-r²SCAN": 4.2e-17, "HISS": 9e-19}, "its_range_among_the_hybrids_in_decades": 2.3, "in_HSE06": {"coupling_eV_per_u½Å": 0.01, "coupling_taken_at": "Se_As–Si_Ga(+1)", "Sommerfeld_factor_at_300_K": 1.0, "coefficient_at_300_K_cm³_per_s": 2.8e-09, "cross_section_cm²": {"150 K": 4.7e-17, "450 K": 4.3e-16}, "its_activation_energy_near_300_K_eV": 0.06}}, "agreement_between_methods": {"the_level_lies": {"in the gap's upper half": "HSE06, DD-r²SCAN, HISS and r²SCAN"}, "the_lower_barrier_on_the_curves_is": {"the electron's": "HSE06 and DD-r²SCAN", "the hole's": "r²SCAN"}, "the_electron's_capture_is": {"not inverted": "HSE06, DD-r²SCAN and r²SCAN", "inverted": "HISS"}, "the_hole's_capture_is": {"inverted": "HSE06, DD-r²SCAN, HISS and r²SCAN"}, "range_of_λ_among_the_hybrids_as_percent_of_its_mean": 5}, "atoms_in_HSE06": {"orbital_that_takes_the_carrier": "By Löwdin's projections at x = 0.4 and one k-point, which can make like atoms differ, it has 43% on Si1 (mostly p), and 8% on the half of the atoms that is furthest from the defect.", "bonds_and_near_distances_that_change_most_Å_from_+1_to_0": ["As2–Si1 2.342 → 2.402", "As1–Si1 2.342 → 2.402", "As3–Si1 2.342 → 2.402", "As1–Ga6 2.486 → 2.454", "Ga7–As3 2.486 → 2.454", "Ga8–As3 2.486 → 2.454"], "columns": "atom | place at x = 0, in Å from the defect's middle | move to x = 1, in Å | moments at x = 0 and 1, in μB | Bader charges likewise", "nearest_atoms": ["Si1 | 0.93 -0.93 0.93 | 0.32 -0.32 0.32 | 0.42 0.00 | 1.01 0.71", "Se1 | -0.93 0.93 -0.93 | -0.01 0.01 -0.01 | 0.03 0.00 | -0.82 -0.81", "As1 | 1.89 -1.89 -0.98 | -0.03 0.03 -0.01 | 0.05 0.00 | -0.88 -0.87", "As2 | 1.89 0.98 1.89 | -0.03 0.01 -0.03 | 0.05 0.00 | -0.88 -0.87", "As3 | -0.98 -1.89 1.89 | -0.01 0.03 -0.03 | 0.05 0.00 | -0.88 -0.87", "Ga1 | -2.42 -0.42 -2.42 | 0.01 0.01 0.01 | 0.01 0.00 | 0.88 0.88", "Ga2 | -2.42 2.42 0.42 | 0.01 -0.01 -0.01 | 0.01 0.00 | 0.88 0.88", "Ga3 | 0.42 2.42 -2.42 | -0.01 -0.01 0.01 | 0.01 0.00 | 0.88 0.88", "Ga4 | 0.46 -3.31 3.31 | -0.03 0.02 -0.02 | 0.03 0.00 | 0.81 0.81", "Ga5 | 3.31 -3.31 0.46 | -0.02 0.02 -0.03 | 0.03 0.00 | 0.81 0.81", "Ga6 | 0.40 -3.29 -2.40 | 0.02 0.01 0.01 | 0.01 0.00 | 0.81 0.81", "Ga7 | -2.40 -3.29 0.40 | 0.01 0.01 0.02 | 0.01 0.00 | 0.81 0.81", "Ga8 | -2.40 -0.40 3.29 | 0.01 -0.02 -0.01 | 0.01 0.00 | 0.81 0.81"]}, "curves_in_HSE06": {"columns": "x | Q in u½Å | the cell's energy in eV above its own minimum, of Se_As–Si_Ga(+1) | of Se_As–Si_Ga(0). Brackets mark a point that the curve leaves out, as one charge's electrons are changing their state there or before it, and a dash one that wasn't obtained.", "points": ["-2.17 | -6.85 | 2.646 | –", "-1.63 | -5.14 | 0.728 | –", "-1.08 | -3.42 | 0.143 | (1.054)", "-0.54 | -1.71 | 0.045 | (0.864)", "0.00 | 0.00 | 0.000 | 0.541", "0.20 | 0.63 | 0.011 | 0.389", "0.40 | 1.26 | 0.051 | 0.242", "0.60 | 1.89 | 0.129 | 0.117", "0.80 | 2.53 | 0.251 | 0.031", "1.00 | 3.16 | 0.424 | 0.000", "1.43 | 4.52 | 0.968 | 0.162", "1.82 | 5.76 | 1.640 | 0.595", "2.28 | 7.19 | (2.344) | 1.351", "2.82 | 8.90 | – | 2.415"]}, "host_crystal": {"primitive_cell_Å": ["2.8340 -2.8341 0.0000", "-2.8340 0.0000 -2.8340", "2.8340 2.8341 0.0000"], "supercell_matrix": [[3, 6, 3], [3, 0, 3], [3, 0, -3]], "nearest_image_Å": 17, "means_over_directions_in_r²SCAN": {"optical_permittivity": 11.67, "static_permittivity": 13.6, "mean_longitudinal_optical_phonon_meV": 36}, "masses_of_one_band_and_valley_in_HSE06": {"electron": {"density_of_states": 0.061, "harmonic_mean": 0.061}, "hole": {"density_of_states": 0.58, "harmonic_mean": 0.13}}}, "notes_on_the_results": {"notes_with_values_in_HSE06_unless_they_name_another_method": ["This Se_As–Si_Ga(+1) lies 0.19 eV above the lowest that was found at that charge, and so is metastable. The level between the two charges' lowest states is at 1.02 eV from the valence band's edge.", "Se_As–Si_Ga(+1) is never the lowest charge (a negative U), by at least 0.06 eV: +2 and 0 are equal at 1.07 eV from the valence band's edge.", "In Se_As–Si_Ga(0), Si has left its site.", "At the other charge's structure Se_As–Si_Ga(0) has a lower electronic state than the one whose values are given: by 0.12 eV in r²SCAN (net spin 2 μB).", "In the search for starts this pair at +1 and 0 lay above its separated parts at every Fermi level, so there it isn't bound, and would last only while they can't move.", "In r²SCAN an atom ended over 0.25 Å from its start, so the values are for another structure than HSE06's.", "In r²SCAN the carrier changes its orbital on the defect between the minima. The curves keep to one orbital, so barriers beyond that change are less sure.", "In r²SCAN an atom moves by over 0.6 Å, so one straight vibration describes the change only roughly.", "In this host bonds that should be equal can come out slightly unequal. "]}, "run_times": ["HSE06 relaxation and search for lower electronic states in our DFT code, 4 runs (216 atoms): 30 to 38 s each on one H100.", "HSE06 in our DFT code: both charges' relaxations, the points of both curves, and the searches for lower electronic states (216 atoms): 262 s on one H100.", "HSE06 relaxation of the perfect supercell, and band edges in the primitive cell, in our DFT code (216 atoms): 13 s on one H200.", "HSE06 electron–phonon couplings with the band edges in our DFT code (216 atoms): 179 s on one H100.", "DD-r²SCAN in our DFT code: both charges' relaxations, the points of both curves, and the searches for lower electronic states (216 atoms): 518 s on one H100.", "DD-r²SCAN relaxation of the perfect supercell, and band edges in the primitive cell, in our DFT code (216 atoms): 23 s on one H100.", "HISS in our DFT code: both charges' relaxations, the points of both curves, and the searches for lower electronic states (216 atoms): 328 s on one H100.", "HISS relaxation of the perfect supercell, and band edges in the primitive cell, in our DFT code (216 atoms): 24 s on one H100.", "r²SCAN in our DFT code: both charges' relaxations, the points of both curves, and the searches for lower electronic states (216 atoms): 4,078 s on 32 vCPUs (Intel Xeon 6975P-C).", "r²SCAN relaxation of the perfect supercell, and band edges in the primitive cell, in our DFT code (216 atoms): 41 s on 32 vCPUs (AMD EPYC)."]}